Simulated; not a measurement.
{"material": "Cd(0001) on HfSi₂(101) (C49 structure)", "family": "metal films on silicides and a germanide", "design": {"metal": "Cd(0001)", "substrate": "HfSi2(101)"}, "interface": "Cd(0001) on HfSi₂(101) (C49 structure)", "metal_structure": "hcp", "model": "A clean film on a clean face, at 0 K. It is strained to a common cell with at least six of its atoms to a layer, and never to a smaller one or a multiple of that, even where the two lattices match, so it usually meets the face at many different sites. The work of adhesion is the work to part them, or twice the metal's surface energy if that is less. The contact angle follows from it by the Young–Dupré equation.", "method": "r²SCAN+rVV10 with PAW at 450 eV, in the DFT code. The learned potential PET-MAD searched for the face's reconstruction and the film's placing, and DFT relaxed the lowest that it found, with the ceramic's lower half held and the film's outer layers rigid. There is no dipole correction. Each material's crystal and surface energy, and an insulator's band edges, were calculated once beforehand, and aren't among this design's timed runs.", "check_against_measurements": {"summary": "No measurement of wetting was found for these crystals, so the values are unchecked. On insulating oxides and halides, the same method's changes were 0.73 J/m² off, against 0.84 for predicting none.", "properties": {}}, "work_of_adhesion_J_per_m2": 0.92, "work_to_part_J_per_m2": 1.31, "work_to_part_before_sides_relax_J_per_m2": 1.58, "work_to_part_by_PET_MAD_J_per_m2": 1.11, "given_back_as_sides_relax_J_per_m2": {"film": 0.21, "ceramic": 0.07}, "contact_angle_degrees": 0, "metal_surface_energy_J_per_m2": 0.46, "ceramic_surface_energy_mean_of_both_faces_J_per_m2": 1.95, "first_layer_above_highest_ceramic_atom_angstrom": 2.21, "first_layer_to_nearest_ceramic_atom": {"Cd–Hf": {"least_angstrom": 3.01, "mean_angstrom": 3.47, "film_atoms": 10, "film_atoms_near_the_least": 7, "near_means_within_angstrom": 0.35}, "Cd–Si": {"least_angstrom": 2.8, "mean_angstrom": 3.0, "film_atoms": 10, "film_atoms_near_the_least": 8, "near_means_within_angstrom": 0.35}}, "in_the_top_angstrom_of_a_cell_of_the_bare_face": "4 Si and 2 Hf", "area_angstrom2": 74.9, "film_principal_strains": [0.0021, -0.0214], "angle_as_laid_between_film_shortest_in_plane_bond_and_face_shortest_repeat_degrees": 29.4, "k_mesh": [5, 2, 1], "crystals": ["HfSi₂ is indexed in Cmcm, with a = 3.652 Å, b = 14.527 Å, c = 3.636 Å, as DFT relaxed it. It started from the Crystallography Open Database's entry 1538646, which PET-MAD relaxed first."], "structure_relaxed_by_PET_MAD": {"cell_angstrom": [[5.153, 0.0, 0.0], [0.0, 14.527, 0.0], [0.0, 0.0, 29.851]], "elements": ["Hf", "Hf", "Si", "Si", "Si", "Si", "Hf", "Si", "Si", "Hf", "Si", "Si", "Hf", "Hf", "Si", "Si", "Si", "Si", "Hf", "Hf", "Si", "Si", "Si", "Si", "Hf", "Hf", "Si", "Si", "Si", "Si", "Hf", "Hf", "Si", "Si", "Si", "Si", "Hf", "Si", "Si", "Hf", "Si", "Si", "Cd", "Cd", "Cd", "Cd", "Cd", "Cd", "Cd", "Cd", "Cd", "Cd", "Cd", "Cd", "Cd", "Cd", "Cd", "Cd", "Cd", "Cd", "Cd", "Cd", "Cd", "Cd", "Cd", "Cd", "Cd", "Cd", "Cd", "Cd", "Cd", "Cd", "Cd", "Cd", "Cd", "Cd", "Cd", "Cd", "Cd", "Cd", "Cd", "Cd"], "positions_angstrom": [[0.655, 8.735, 5.807], [3.231, 13.056, 5.807], [0.662, 13.846, 5.5], [3.239, 7.946, 5.5], [0.725, 3.735, 5.818], [3.301, 3.53, 5.82], [1.899, 1.503, 6.955], [1.894, 6.382, 6.636], [1.949, 10.889, 6.901], [4.474, 5.761, 6.955], [4.47, 0.881, 6.636], [4.525, 10.902, 6.9], [3.26, 8.751, 8.207], [0.684, 13.039, 8.206], [3.286, 13.832, 8.241], [0.71, 7.957, 8.241], [3.227, 3.634, 8.236], [0.65, 3.629, 8.235], [4.534, 1.532, 9.508], [1.958, 5.732, 9.508], [4.534, 6.486, 9.508], [1.958, 0.777, 9.508], [4.534, 10.891, 9.508], [1.958, 10.899, 9.508], [0.637, 8.764, 10.851], [3.22, 13.017, 10.838], [0.621, 13.807, 10.777], [3.192, 7.979, 10.797], [0.688, 3.623, 10.779], [3.265, 3.637, 10.78], [2.001, 1.529, 12.014], [4.572, 5.727, 12.005], [2.001, 6.342, 12.284], [4.582, 0.906, 12.268], [1.94, 10.884, 12.12], [4.516, 10.899, 12.151], [3.218, 8.673, 13.305], [3.214, 13.902, 13.495], [3.28, 3.658, 13.285], [0.668, 13.12, 13.266], [0.618, 7.842, 13.524], [0.738, 3.626, 13.269], [4.407, 11.113, 14.972], [7.036, 9.882, 15.819], [4.462, 14.111, 15.992], [6.963, 12.687, 16.063], [4.358, 17.071, 15.811], [6.904, 15.638, 15.196], [4.527, 20.115, 15.161], [6.984, 18.538, 15.971], [4.483, 22.954, 16.179], [7.155, 21.424, 15.866], [5.394, 12.81, 18.91], [8.051, 11.338, 18.506], [5.355, 15.708, 18.588], [7.925, 14.277, 18.48], [5.325, 18.606, 18.683], [7.906, 17.15, 18.712], [5.408, 21.493, 18.635], [7.96, 20.06, 18.583], [5.455, 9.946, 18.556], [7.989, 22.971, 18.876], [4.544, 11.334, 21.565], [7.12, 9.881, 21.565], [4.544, 14.239, 21.565], [7.12, 12.786, 21.565], [4.544, 17.144, 21.565], [7.12, 15.692, 21.565], [4.544, 20.05, 21.565], [7.12, 18.597, 21.565], [4.544, 22.955, 21.565], [7.12, 21.502, 21.565], [5.403, 12.786, 24.351], [7.979, 11.334, 24.351], [5.403, 15.692, 24.351], [7.979, 14.239, 24.351], [5.403, 18.597, 24.351], [7.979, 17.144, 24.351], [5.403, 21.502, 24.351], [7.979, 20.05, 24.351], [5.403, 9.881, 24.351], [7.979, 22.955, 24.351]]}, "structure_relaxed_by_DFT": {"cell_angstrom": [[5.153, 0.0, 0.0], [0.0, 14.527, 0.0], [0.0, 0.0, 29.851]], "elements": ["Hf", "Hf", "Si", "Si", "Si", "Si", "Hf", "Si", "Si", "Hf", "Si", "Si", "Hf", "Hf", "Si", "Si", "Si", "Si", "Hf", "Hf", "Si", "Si", "Si", "Si", "Hf", "Hf", "Si", "Si", "Si", "Si", "Hf", "Hf", "Si", "Si", "Si", "Si", "Hf", "Si", "Si", "Hf", "Si", "Si", "Cd", "Cd", "Cd", "Cd", "Cd", "Cd", "Cd", "Cd", "Cd", "Cd", "Cd", "Cd", "Cd", "Cd", "Cd", "Cd", "Cd", "Cd", "Cd", "Cd", "Cd", "Cd", "Cd", "Cd", "Cd", "Cd", "Cd", "Cd", "Cd", "Cd", "Cd", "Cd", "Cd", "Cd", "Cd", "Cd", "Cd", "Cd", "Cd", "Cd"], "positions_angstrom": [[0.655, 8.735, 5.807], [3.231, 13.056, 5.807], [0.662, 13.846, 5.5], [3.239, 7.946, 5.5], [0.725, 3.735, 5.818], [3.301, 3.53, 5.82], [1.899, 1.503, 6.955], [1.894, 6.382, 6.636], [1.949, 10.889, 6.901], [4.474, 5.761, 6.955], [4.47, 0.881, 6.636], [4.525, 10.902, 6.9], [3.26, 8.751, 8.207], [0.684, 13.039, 8.206], [3.286, 13.832, 8.241], [0.71, 7.957, 8.241], [3.227, 3.634, 8.236], [0.65, 3.629, 8.235], [4.534, 1.532, 9.508], [1.958, 5.732, 9.508], [4.534, 6.486, 9.508], [1.958, 0.777, 9.508], [4.534, 10.891, 9.508], [1.958, 10.899, 9.508], [0.652, 8.758, 10.858], [3.234, 13.015, 10.85], [0.635, 13.804, 10.785], [3.21, 7.987, 10.804], [0.696, 3.624, 10.788], [3.264, 3.635, 10.788], [2.009, 1.515, 12.02], [4.58, 5.721, 12.02], [2.014, 6.372, 12.264], [4.598, 0.888, 12.263], [1.954, 10.874, 12.128], [4.53, 10.895, 12.186], [3.229, 8.652, 13.339], [3.238, 13.916, 13.498], [3.274, 3.654, 13.304], [0.689, 13.122, 13.294], [0.634, 7.829, 13.534], [0.677, 3.552, 13.299], [4.328, 11.181, 15.029], [6.951, 9.934, 15.843], [4.488, 14.2, 15.987], [6.995, 12.731, 16.119], [4.397, 17.134, 15.898], [6.942, 15.669, 15.212], [4.459, 20.198, 15.18], [6.997, 18.617, 15.945], [4.43, 23.014, 16.214], [7.082, 21.505, 15.969], [5.37, 12.803, 18.85], [7.985, 11.331, 18.626], [5.368, 15.7, 18.686], [7.939, 14.27, 18.497], [5.352, 18.594, 18.695], [7.921, 17.147, 18.681], [5.39, 21.48, 18.632], [7.968, 20.042, 18.622], [5.404, 9.924, 18.616], [7.962, 22.953, 18.87], [4.546, 11.333, 21.514], [7.122, 9.88, 21.514], [4.546, 14.238, 21.514], [7.122, 12.786, 21.514], [4.546, 17.144, 21.514], [7.122, 15.691, 21.514], [4.546, 20.049, 21.514], [7.122, 18.596, 21.514], [4.546, 22.954, 21.514], [7.122, 21.502, 21.514], [5.404, 12.786, 24.299], [7.981, 11.333, 24.299], [5.404, 15.691, 24.299], [7.981, 14.238, 24.299], [5.404, 18.596, 24.299], [7.981, 17.144, 24.299], [5.404, 21.502, 24.299], [7.981, 20.049, 24.299], [5.404, 9.88, 24.299], [7.981, 22.954, 24.299]]}, "work_of_adhesion_is_capped": "The calculated work to part is larger than the metal's own work of cohesion, so the work of adhesion is the latter. The work to part is the interface's, and a margin of under about 0.1 J/m² doesn't settle which would break first.", "run_times": ["search of a film's placings with PET-MAD (82 atoms): 101 s on 16 vCPUs (AMD EPYC).", "r²SCAN+rVV10 relaxation of a slab, 5 runs (40 to 82 atoms): 50 to 377 s each on 16 vCPUs (AMD EPYC, Intel Xeon)."]}